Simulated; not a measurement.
{"material": "amorphous SiO₂/largely crystalline HfO₂ with an oxide layer of 75% Be and 25% Sr", "family": "dipole layers between amorphous silica and largely crystalline hafnia", "design": {"dopant": "Be", "codopant": "Sr", "share": 25}, "added_cations_1e14_per_cm2": {"Be": 5.44, "Sr": 1.81}, "method": "Learned potentials made this structure. NEP89 quenched the two films, and PET-MAD relaxed them, and then, with every mass set to 25 u, melted the middle of the stack at 5000 K, held it at 3200 K for 4.5 ps, cooled it to 1400 K in 9 ps and then to 100 K, and relaxed it. r²SCAN at 500 eV (PAW, Γ point, dipole correction) then relaxed it for up to 12 steps, towards 0.12 eV/Å. Atoms tagged 0 stayed where the potentials put them, and those tagged 2 moved as one body. The undoped stacks' and crystalline oxides' values were calculated beforehand in the DFT code, with the same PAW files. A threshold shift is the vacuum step of a blank, which is the same stack with a layer of HfO₂, less this stack's.", "check_against_measurements": "This method missed its check: for six elements, differences between mean shifts were 0.32 V off, where 0.25 was allowed and predicting no change gives 0.44. That supports a large change's direction, and not its size. The other quantities are unchecked. No measured shift was compared for Be. Measured with Sr alone, in other stacks: the most negative of five caps of unknown dose (Kirsch et al., Applied Physics Letters, 2008), whose shifts were 0.25 to 0.6 V in size (Sivasubramani et al., VLSI Symposium 2007).", "limits": "There is no silicon channel, gate metal or fixed charge, and the layer was put at the interface by hand. The potentials have no explicit long-range electrostatics. PET-MAD's energies favour large dipoles more than r²SCAN's do, so it probably exaggerates differences between layers. The slab's free faces can set its gap. The melt's height is fixed by an assumed volume for each oxide, which the added thickness mostly repeats.", "note": "This is one small glass. Its step scatters from glass to glass by 0.6 to 1.2 V, depending on the layer, so only the mean of many is a prediction. A state's shares are as the DFT code divides it among the atoms, and another division would give other shares.", "zero_of_the_shifts": "The blank only adds HfO₂ to HfO₂, which should shift nothing, yet its vacuum step lies 0.26 ± 0.05 V from that of the stack with no layer, for an unknown cause. So the zero of these shifts is unsure by about that much, and those from the blank were mostly more negative than the measured ones.", "threshold_shift_of_all_cells_V": {"mean": -0.321, "standard_error": 0.072, "cells": 128, "mean_from_the_stack_with_no_layer": -0.056}, "r2SCAN": {"vacuum_step_hafnia_less_silica_eV": -0.5, "slab_gap_eV": 4.211, "highest_filled_state_shares": {"O": 0.96, "Si": 0.0, "Hf": 0.04, "Be": 0.0, "Sr": 0.0}, "lowest_empty_state_shares": {"O": 0.52, "Si": 0.02, "Hf": 0.43, "Be": 0.02, "Sr": 0.01}, "threshold_shift_V": -0.882, "largest_force_left_eV_per_angstrom": 0.074, "dopants": {"Be": {"effective_coordination_number": 3.06, "oxygen_bond_angstrom": 1.559, "share_of_its_oxygens_on_Si": 0.29, "share_of_its_oxygens_on_Hf": 0.82}, "Sr": {"effective_coordination_number": 5.23, "oxygen_bond_angstrom": 2.554, "share_of_its_oxygens_on_Si": 0.5, "share_of_its_oxygens_on_Hf": 0.8}}, "Si_O_Si_bridges": 43, "oxygens_on_one_Si": 11, "O_O_bonds": 0}, "structure_from_the_learned_potentials": {"cell_angstrom": [10.5, 10.5, 28.0], "elements": "O O O O O O O O Si O Si O O O Si O Si O O Si O Si O O Si Si Si O O O Si O O O Si O Si O O O Si O O O O O O O O Si Si Si Si O Si O O O O Si O O Si O Si O Si O O O Si Si Hf O O Hf Hf O O O O Hf O O O O O Hf O Hf O O O O Hf O O Hf O Hf O Hf O O O O O O Hf O O O O Hf Hf Hf O Hf O O Hf O O O Hf O Hf O O O Hf Hf O O Hf O Hf O O O Hf O Hf O Be Be O O Sr O O O O O O Be Be Sr Be Be", "tags": "0010101011011011001010000001111001010101011010001010001011110011101010112121222212122121111211212112121222112222121121221121221221221121111212111111111111111111", "positions_angstrom": [[5.346, 7.885, 5.572], [6.791, 5.822, 5.973], [5.35, 8.669, 14.969], [0.037, 2.566, 6.788], [4.571, 5.161, 10.792], [3.437, 4.273, 8.207], [8.938, 4.752, 12.836], [1.665, 0.792, 5.82], [4.273, 6.713, 11.236], [7.007, 0.741, 10.589], [1.586, 2.216, 6.582], [6.902, 4.59, 9.62], [0.8, 8.892, 11.066], [2.336, 8.826, 7.318], [7.47, 10.167, 9.461], [1.864, 2.971, 10.288], [7.77, 0.373, 6.421], [4.191, 5.452, 5.948], [9.51, 4.972, 10.202], [1.474, 7.513, 7.795], [3.064, 2.285, 14.021], [8.383, 5.905, 6.242], [7.542, 0.557, 8.016], [5.347, 9.317, 7.768], [9.937, 8.491, 6.032], [5.214, 8.133, 8.883], [2.143, 9.734, 5.957], [7.931, 3.962, 14.898], [3.741, 10.094, 13.826], [4.163, 7.829, 10.037], [10.045, 9.948, 11.027], [5.153, 6.782, 7.968], [8.458, 3.424, 8.107], [2.243, 0.937, 12.02], [2.932, 2.97, 9.022], [5.704, 0.683, 12.892], [5.375, 6.476, 6.371], [9.313, 8.665, 14.91], [8.534, 5.994, 7.867], [2.677, 6.807, 11.739], [9.028, 3.075, 6.609], [7.256, 9.788, 14.224], [8.008, 6.805, 11.539], [8.937, 9.77, 6.122], [0.236, 6.431, 11.797], [9.098, 7.178, 5.495], [3.725, 9.862, 5.516], [1.899, 6.135, 7.015], [8.98, 9.651, 9.854], [8.52, 4.809, 8.978], [5.389, 10.216, 14.242], [2.922, 4.879, 6.776], [5.168, 9.394, 6.14], [10.449, 7.977, 7.487], [8.861, 9.986, 14.013], [0.84, 8.941, 5.253], [6.59, 8.761, 9.614], [0.067, 0.958, 10.706], [9.367, 9.836, 12.496], [1.146, 1.95, 11.383], [6.382, 10.398, 5.707], [2.355, 1.893, 7.968], [1.309, 7.363, 10.956], [4.467, 2.794, 9.684], [6.708, 1.558, 11.974], [8.192, 1.866, 5.913], [2.672, 0.772, 13.573], [2.261, 3.598, 5.984], [1.521, 7.098, 9.37], [8.988, 4.465, 5.758], [9.215, 5.784, 11.606], [5.564, 3.9, 10.32], [4.077, 2.533, 22.322], [1.461, 0.168, 14.538], [2.788, 4.286, 22.692], [7.936, 6.191, 18.291], [1.412, 4.285, 21.222], [0.29, 9.535, 20.925], [8.069, 6.028, 20.731], [8.064, 9.53, 20.731], [2.015, 2.142, 16.814], [4.074, 9.533, 22.322], [8.637, 6.701, 16.442], [5.543, 6.034, 20.924], [5.228, 7.783, 22.743], [6.966, 4.388, 19.02], [2.816, 9.533, 20.739], [8.14, 2.886, 18.578], [1.761, 7.811, 14.945], [0.014, 6.997, 15.53], [7.264, 6.582, 14.029], [8.034, 7.782, 22.683], [4.541, 2.634, 17.59], [1.644, 0.706, 19.12], [1.411, 7.786, 21.224], [0.705, 6.317, 17.282], [2.783, 0.783, 22.693], [9.344, 2.849, 13.958], [2.617, 4.587, 15.835], [4.08, 6.033, 22.32], [9.372, 4.344, 18.012], [6.663, 4.285, 21.217], [9.592, 0.426, 17.796], [10.474, 7.786, 22.747], [5.23, 4.284, 22.744], [2.786, 7.786, 22.695], [5.388, 4.095, 15.375], [7.052, 9.565, 17.103], [9.322, 9.533, 22.315], [2.819, 6.037, 20.738], [0.292, 2.536, 20.926], [5.538, 9.535, 20.927], [1.654, 3.889, 18.787], [9.324, 2.534, 22.315], [8.363, 9.579, 18.64], [3.842, 3.009, 15.721], [5.226, 0.784, 22.746], [2.879, 2.218, 18.691], [8.032, 0.786, 22.68], [10.472, 0.784, 22.744], [7.223, 8.008, 15.511], [9.364, 7.755, 18.668], [8.035, 4.287, 22.692], [6.253, 6.784, 17.006], [6.655, 0.785, 21.214], [8.066, 2.542, 20.731], [0.432, 0.862, 16.344], [0.295, 6.036, 20.931], [10.477, 4.283, 22.746], [7.124, 0.857, 19.06], [1.409, 0.785, 21.222], [9.324, 6.032, 22.317], [9.445, 0.802, 14.768], [1.476, 7.95, 19.149], [6.658, 7.785, 21.214], [6.812, 7.825, 19.114], [2.75, 9.393, 18.564], [7.104, 2.472, 16.924], [1.722, 9.705, 16.788], [2.818, 2.531, 20.74], [0.823, 4.239, 16.948], [5.54, 2.535, 20.926], [5.791, 0.864, 17.434], [0.164, 5.197, 14.88], [7.951, 5.202, 14.01], [0.34, 7.263, 18.468], [6.106, 3.036, 11.598], [5.332, 7.116, 12.335], [3.984, 6.758, 15.853], [4.184, 8.171, 17.923], [5.239, 0.826, 15.507], [0.474, 2.838, 12.586], [4.196, 0.398, 18.553], [8.076, 1.864, 12.804], [10.325, 2.781, 15.856], [1.935, 9.298, 15.264], [6.833, 6.925, 12.531], [1.876, 4.754, 13.246], [6.747, 3.525, 15.756], [5.629, 7.767, 18.073]]}, "structure_after_r2SCAN": {"cell_angstrom": [10.5, 10.5, 28.0], "elements": "O O O O O O O O Si O Si O O O Si O Si O O Si O Si O O Si Si Si O O O Si O O O Si O Si O O O Si O O O O O O O O Si Si Si Si O Si O O O O Si O O Si O Si O Si O O O Si Si Hf O O Hf Hf O O O O Hf O O O O O Hf O Hf O O O O Hf O O Hf O Hf O Hf O O O O O O Hf O O O O Hf Hf Hf O Hf O O Hf O O O Hf O Hf O O O Hf Hf O O Hf O Hf O O O Hf O Hf O Be Be O O Sr O O O O O O Be Be Sr Be Be", "tags": "0010101011011011001010000001111001010101011010001010001011110011101010112121222212122121111211212112121222112222121121221121221221221121111212111111111111111111", "positions_angstrom": [[5.346, 7.885, 5.572], [6.791, 5.822, 5.973], [5.611, 8.829, 14.872], [0.037, 2.566, 6.788], [4.568, 5.174, 10.795], [3.437, 4.273, 8.207], [9.126, 4.871, 12.763], [1.665, 0.792, 5.82], [4.337, 6.737, 11.246], [7.129, 0.798, 10.566], [1.586, 2.216, 6.582], [6.904, 4.606, 9.607], [0.924, 8.998, 10.982], [2.336, 8.826, 7.318], [7.516, 10.177, 9.459], [1.872, 3.098, 10.247], [7.77, 0.373, 6.421], [4.191, 5.452, 5.948], [9.576, 4.975, 10.143], [1.474, 7.513, 7.795], [3.361, 2.493, 13.787], [8.383, 5.905, 6.242], [7.542, 0.557, 8.016], [5.347, 9.317, 7.768], [9.937, 8.491, 6.032], [5.214, 8.133, 8.883], [2.143, 9.734, 5.957], [8.346, 4.252, 14.934], [3.853, 10.281, 13.95], [4.198, 7.855, 10.056], [10.157, 10.039, 10.924], [5.153, 6.782, 7.968], [8.458, 3.424, 8.107], [2.45, 1.053, 11.852], [2.932, 2.97, 9.022], [5.776, 0.688, 12.776], [5.375, 6.476, 6.371], [9.594, 8.905, 14.769], [8.534, 5.994, 7.867], [2.744, 6.883, 11.74], [9.028, 3.075, 6.609], [7.489, 10.006, 14.151], [8.063, 6.829, 11.393], [8.937, 9.77, 6.122], [0.292, 6.559, 11.696], [9.098, 7.178, 5.495], [3.725, 9.862, 5.516], [1.899, 6.135, 7.015], [9.048, 9.678, 9.809], [8.52, 4.809, 8.978], [5.609, 10.361, 14.209], [2.922, 4.879, 6.776], [5.168, 9.394, 6.14], [10.449, 7.977, 7.487], [9.084, 10.235, 13.937], [0.84, 8.941, 5.253], [6.607, 8.79, 9.604], [0.208, 1.025, 10.552], [9.532, 10.064, 12.405], [1.241, 2.004, 11.301], [6.382, 10.398, 5.707], [2.355, 1.893, 7.968], [1.403, 7.458, 10.924], [4.469, 2.798, 9.682], [6.804, 1.625, 11.936], [8.192, 1.866, 5.913], [2.882, 0.997, 13.414], [2.261, 3.598, 5.984], [1.598, 7.12, 9.356], [8.988, 4.465, 5.758], [9.314, 5.865, 11.501], [5.565, 3.914, 10.31], [4.626, 2.893, 22.129], [1.621, 0.46, 14.315], [3.337, 4.646, 22.499], [8.406, 6.494, 18.133], [1.961, 4.644, 21.029], [0.839, 9.895, 20.732], [8.618, 6.388, 20.538], [8.613, 9.89, 20.538], [2.419, 2.488, 16.644], [4.623, 9.893, 22.13], [9.039, 6.965, 16.281], [6.092, 6.394, 20.731], [5.777, 8.143, 22.55], [7.479, 4.706, 18.834], [3.365, 9.893, 20.546], [8.614, 3.168, 18.398], [2.154, 8.174, 14.836], [0.438, 7.338, 15.376], [7.528, 6.774, 13.922], [8.583, 8.142, 22.49], [4.97, 2.957, 17.348], [2.129, 1.074, 18.936], [1.96, 8.146, 21.031], [1.198, 6.618, 17.1], [3.332, 1.143, 22.501], [9.513, 2.982, 13.877], [3.032, 4.818, 15.542], [4.629, 6.393, 22.127], [9.87, 4.579, 17.797], [7.212, 4.644, 21.024], [10.057, 0.699, 17.599], [11.023, 8.146, 22.554], [5.779, 4.643, 22.552], [3.335, 8.146, 22.502], [5.793, 4.256, 15.085], [7.446, 9.838, 16.948], [9.871, 9.893, 22.122], [3.368, 6.397, 20.546], [0.841, 2.895, 20.733], [6.087, 9.895, 20.734], [2.164, 4.275, 18.568], [9.873, 2.894, 22.122], [8.829, 9.868, 18.447], [4.245, 3.215, 15.483], [5.775, 1.144, 22.554], [3.348, 2.595, 18.499], [8.582, 1.146, 22.487], [11.022, 1.144, 22.551], [7.557, 8.203, 15.378], [9.881, 8.079, 18.442], [8.584, 4.646, 22.5], [6.65, 7.036, 16.904], [7.204, 1.145, 21.022], [8.615, 2.902, 20.539], [0.888, 1.158, 16.155], [0.844, 6.396, 20.738], [11.026, 4.642, 22.553], [7.627, 1.177, 18.878], [1.958, 1.144, 21.029], [9.873, 6.392, 22.125], [9.65, 1.038, 14.715], [1.99, 8.313, 18.934], [7.207, 8.145, 21.021], [7.342, 8.162, 18.93], [3.246, 9.782, 18.379], [7.506, 2.734, 16.784], [2.349, 10.153, 16.555], [3.367, 2.891, 20.547], [1.258, 4.533, 16.728], [6.089, 2.895, 20.733], [6.241, 1.142, 17.288], [0.557, 5.561, 14.713], [8.279, 5.43, 13.982], [0.859, 7.58, 18.282], [6.119, 3.064, 11.578], [5.434, 7.11, 12.317], [4.237, 7.012, 15.867], [4.698, 8.561, 17.814], [5.538, 1.048, 15.391], [0.598, 2.87, 12.512], [4.685, 0.79, 18.458], [8.127, 2.002, 12.798], [10.789, 3.053, 15.568], [2.528, 9.668, 15.007], [6.957, 6.985, 12.458], [2.123, 4.767, 13.114], [7.109, 3.786, 15.665], [6.122, 8.104, 17.924]]}, "run_times": ["melt and quench of 2 cells with the learned potential PET-MAD, 64 runs (160 atoms): 2,404 to 5,234 s each on 4 vCPUs (AMD EPYC, Intel Xeon).", "r²SCAN relaxation, 128 runs (160 atoms): 104 to 851 s each on 16 vCPUs (AMD EPYC, Intel Xeon).", "HSE06 single point, 4 runs (160 atoms): 372 to 573 s each on 16 vCPUs (AMD EPYC, Intel Xeon)."]}